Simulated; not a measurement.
{"film": "amorphous Ga–Zn oxide (Ga:Zn = 1:1)", "defect": "one added H", "series": "Added H atoms in amorphous Ga–Zn oxide (Ga:Zn = 1:1), from site to site", "method": "Plane-wave PAW DFT in our DFT code, at the one k-point (¼, ¼, ¼) and at the film's own fixed lattice. r²SCAN found the structures, with the middle of a smooth cutoff at 330 eV in the searches and then at 540 eV. HSE06, DD-PBE0 and HISS are single points at those structures, at 510 eV. DD-PBE0 has 1/ε∞ = 0.306 of exact exchange, by the film's calculated ε∞, and HISS is a double range-separated hybrid. An even number of electrons was relaxed without spin, and then tested for a lower magnetic state in r²SCAN, but in the hybrids only at saddles with a narrow gap. \"HSE06, relaxed\" is no single point, but has each structure converged again in HSE06. At each charge DFT relaxed starting structures about the site, and for a full shell that stayed there a learned potential proposed more. The lowest form at the site was taken, which needn't be the lowest in the cell. Where hops were searched, it then settled, step by step, into any lower minimum that it reaches with its electrons kept, either over less than 0.2 eV or, if that minimum is no hop away, by a way no higher than its lowest hop. Values are for the settled form unless they say otherwise. H was searched throughout one sphere, of radius 3.5 Å about an O, so its forms lie at different places. At +1 it's a hydroxyl. At −1 it was searched as H⁻ on metal, and separately as a hydroxyl beside two electrons that metals trap within 4.2 Å of the H, and a level takes the lower of those in each method unless it says otherwise. That second search mostly began by drawing two metals together as the O between them made way. It had no learned potential, hops or settling, so how fast its form arises is unknown, and charge 0 wasn't started from it. A hop moves an O or H by over 1.5 Å to another site, or changes what an H is bonded to. It keeps any trapped electrons at every minimum and saddle on its way, and in r²SCAN has a barrier back of at least 0.15 eV. Its barrier is r²SCAN's highest saddle over the start, with no zero-point energy or correction for images. Where it has several, those within 0.1 eV of that one were tested too, and some lower ones, as where its prefactor is large. Its rate adds the waiting time over any of them that lengthens the wait by a quarter or more in some method. An untested one may still be the slowest. A rate is along that one way, and counts no time in any minimum but the start. A hop's end may fall further. A single hop may be undone, so these aren't the activation energies of diffusion. Climbing-image nudged elastic bands (NEBs) ran towards the likeliest neighbouring minima. A saddle was sought at each hump, and any that converged was relaxed down both sides, until saddles, or NEBs with no hump, joined the two ends, or a few rounds had run. The lowest hops found are given, with each sort of end in turn. Rates are from harmonic transition-state theory with quantum modes and no thermal expansion, times Skodje and Truhlar's tunnelling factor for a parabolic barrier. A prefactor is one saddle's rate divided by exp(−barrier/kT), so it includes the zero-point energy, which the barrier leaves out. Every method's rate has r²SCAN's prefactor, in which any other mode within 15 cm⁻¹ of zero counts as 15. The modes are the whole cell's, at the lower cutoff. Structures and charges are r²SCAN's. In, Ga and Zn count as bonded to O within 2.65, 2.35 and 2.5 Å, and to H within 2.45, 2.2 and 2.25. A bond to O is broken or made if it passes that by 0.15 Å on both sides. Coordinates are in Å from the O, the vacant site, the H or the middle of two H.", "film's_making": "The film is modelled by 8 cubic, periodic and stoichiometric cells of 162 atoms, with no surface and no hydrogen of their own. A learned potential cooled each from a melt, at 10 K/ps from 1,900 to 700 K, at no pressure. r²SCAN relaxed the cells to zero pressure, though a cube keeps a shear stress of about 1 GPa, and aged them: it put a vacancy (neutral, and +2) or a proton at each O, or a hydride beside each metal atom, relaxed, undid that and relaxed again, and kept any form that was over 0.04 eV lower with no O–O or metal–metal bond. A wider search can still find lower ones. A sputtered or ALD film isn't made so, and its structure may differ.", "known_errors": "At 34 sites r²SCAN's search was repeated with twice the effort and another seed. Of their 50 lowest barriers, 37 stayed within 0.05 eV. The rest moved by a median of 24%, and three several-fold, mostly as the defect began in another form. At the full cutoff and with opposite finite differences, 12 hops' r²SCAN prefactors moved by 0.08 of a decade (root mean square; 20%), but the harmonic approximation itself wasn't tested. Converged again in cells eight times as large, in r²SCAN at the lower cutoff, 61 barriers moved by 0.10 eV (root mean square; 12% of their mean), and most where the defect rearranges the film widely. Nine more had saddles whose filled level lay over r²SCAN's conduction edge or within 0.3 eV of it, and at least four of those ionised. Even with their electrons kept at the defect, the nine fell by 25% on average (17% in HSE06 at those structures), and two by over 75%. At the same structures, 31 r²SCAN barriers differed in VASP by 0.05 eV (root mean square; 6%). Against the RPA at the same structures, 36 barriers of defects with H were on average 12% lower in r²SCAN, and 7 to 8% in HSE06 and DD-PBE0, while HISS's scattered by 12%. For 24 of bare vacancies, the root mean square difference was 5% in HSE06 and DD-PBE0, 10% in r²SCAN and 14% in HISS. ", "lab_check": "We found no measurement of single hops in a film, or of H⁻'s, so only H⁺'s long-range diffusion was tested. For H⁺ in crystalline In₂O₃, HSE06's diffusivity at 450 °C was 6 times the measured one, within our bar of 30 times, but its activation energy was 44% (0.21 eV) too high, which misses our bar of 25%. In amorphous InGaZnO₄, HSE06's diffusivity (a geometric mean of eight cells) was off from four measured ones by a factor of 12 (from the logarithms' root mean square), within the bar of 30, being about 12 times too low at 100 °C and 19 times too high at 400. Its activation energy was 54% (0.44 eV) over the slope through those four, which misses the bar of 25%, and the other methods' were 46 to 68% over. The search was widened after the first comparison, in which HSE06 had a factor of 14 and 61%. The four are from one study, by way of a later paper's figure, of films rich in H whose ratio we took to be 1:1:1, and don't lie on one line: deuterium's slope up to 200 °C is 0.89 eV, and H's from 300 °C is 1.29. In crystalline ZnO, where we set no bar as measured slopes disagree, HSE06's diffusivity at 300 °C was about 85 times two measured ones, which traps may lower. Models of films' anneals and transistors' drift that were built on like calculations have missed their tests against measurements.", "cell": {"atoms": "Ga36 Zn36 O90", "side_Å": 12.65, "film's_density_g/cm³": 5.17}, "site": "cell 8, site 138, an O that was chosen at random, apart from its cell's others", "charges": [{"charge": "+1", "start": {"hydrogen_is": "a hydroxyl", "hydrogen": [{"nearest_O_Å": 0.979, "next_O_Å": 1.9, "between_those_O_Å": 2.86, "nearest_O's_metals": "Zn at 1.96 Å (4 O), Zn at 2.04 Å (4 O), Zn at 2.12 Å (4 O)", "Bader_charge_e": 0.6}]}, "search": "20 relaxations at neighbouring places, 28 NEBs and 26 saddles", "hops": [{"hop": "the proton moves to another O", "saddles_on_the_way": 1, "at_the_highest": "H turns on its O", "H_moves_Å": [2.85], "film's_change": {"furthest_move": "Zn by 1.14 Å", "move_over_0.5_Å": "1 Zn and 1 O", "bonds_broken": "1 Zn–O", "bonds_made": "1 Zn–O"}, "saddle": {"its_unstable_mode_moves_most": "H", "hydrogen": [{"nearest_O_Å": 0.969, "next_O_Å": 2.09, "between_those_O_Å": 2.88, "nearest_O's_metals": "Zn at 1.92 Å (4 O), Zn at 1.97 Å (4 O)", "Bader_charge_e": 0.55}], "atoms_within_3.5_Å_of_the_moving_H_xyz": "H 0.00 0.00 0.00; O -0.26 0.85 -0.38; O 1.60 -0.79 1.08; Zn 0.91 -1.66 -0.94; Zn -1.10 1.29 1.28; O -0.69 -2.31 -0.05; Zn 1.30 1.56 -1.36; O -2.44 -0.07 1.64; O 0.15 1.07 2.83; Ga 0.88 -0.63 2.83; O 0.45 -1.55 -2.79; O 2.77 1.73 -0.16; Zn 2.86 0.80 1.48; O -2.34 -0.33 -2.42; O -0.60 -1.73 2.96; Ga -0.60 -3.01 1.66", "imaginary_wavenumber_cm⁻¹": 447}, "end": {"hydrogen_is": "a hydroxyl", "hydrogen": [{"nearest_O_Å": 1.03, "next_O_Å": 1.52, "between_those_O_Å": 2.55, "nearest_O's_metals": "Ga at 1.91 Å (4 O), Zn at 2.04 Å (4 O), Zn at 2.05 Å (4 O)", "Bader_charge_e": 0.63}]}, "end_over_the_start_eV": {"r²SCAN": 0.27, "HSE06": 0.24, "DD-PBE0": 0.24, "HISS": 0.24, "HSE06, relaxed": 0.24}, "barrier_eV": {"r²SCAN": 0.79, "HSE06": 0.81, "DD-PBE0": 0.81, "HISS": 0.83, "HSE06, relaxed": 0.81}, "barrier's_range_across_methods": {"eV": 0.03, "percent_of_their_mean": 4}, "zero-point_change_eV": -0.02, "rates": {"100 °C": {"prefactor_THz": 26.0, "log10_of_the_rate_per_second": {"r²SCAN": 2.7, "HSE06": 2.5, "DD-PBE0": 2.5, "HISS": 2.3, "HSE06, relaxed": 2.5}, "range_in_decades": 0.4, "H's_rate_over_D's": 1.5}, "250 °C": {"prefactor_THz": 25.0, "log10_of_the_rate_per_second": {"r²SCAN": 5.8, "HSE06": 5.6, "DD-PBE0": 5.6, "HISS": 5.5, "HSE06, relaxed": 5.6}, "range_in_decades": 0.3, "H's_rate_over_D's": 1.4}, "400 °C": {"prefactor_THz": 26.0, "log10_of_the_rate_per_second": {"r²SCAN": 7.5, "HSE06": 7.4, "DD-PBE0": 7.4, "HISS": 7.2, "HSE06, relaxed": 7.4}, "range_in_decades": 0.2, "H's_rate_over_D's": 1.3}}}, {"hop": "the proton moves to another O", "saddles_on_the_way": 1, "H_moves_Å": [2.67], "film's_change": {"furthest_move": "O by 0.96 Å", "move_over_0.5_Å": "3 O", "bonds_made": "1 Zn–O"}, "saddle": {"its_unstable_mode_moves_most": "H", "hydrogen": [{"nearest_O_Å": 1.171, "next_O_Å": 1.27, "between_those_O_Å": 2.35, "nearest_O's_metals": "Ga at 1.81 Å (4 O), Zn at 1.96 Å (4 O)", "Bader_charge_e": 0.6}], "atoms_within_3.5_Å_of_the_moving_H_xyz": "H 0.00 0.00 0.00; O 0.38 0.87 -0.69; O 0.21 -0.79 0.97; Zn 1.89 0.09 0.28; Ga -0.90 2.12 -0.42; Zn -0.62 -0.46 2.63; Zn 0.80 -2.62 0.74; O -2.00 -1.89 -0.99; O -2.20 1.41 -1.58; Ga -0.57 -2.16 -2.14; Zn -3.00 -0.21 -0.78; O 0.09 -0.66 -3.05; O 2.83 -0.54 -1.28; O -1.65 2.44 1.19; O 0.84 -2.91 -1.26; Ga 1.90 -0.39 -2.83; Zn -1.11 0.85 -3.19", "imaginary_wavenumber_cm⁻¹": 784}, "end": {"hydrogen_is": "a hydroxyl", "hydrogen": [{"nearest_O_Å": 0.99, "next_O_Å": 1.7, "between_those_O_Å": 2.65, "nearest_O's_metals": "Ga at 1.89 Å (4 O), Zn at 2.06 Å (4 O), Zn at 2.18 Å (5 O)", "Bader_charge_e": 0.6}]}, "end_over_the_start_eV": {"r²SCAN": 0.72, "HSE06": 0.74, "DD-PBE0": 0.75, "HISS": 0.8, "HSE06, relaxed": 0.73}, "barrier_eV": {"r²SCAN": 1.08, "HSE06": 1.1, "DD-PBE0": 1.13, "HISS": 1.2, "HSE06, relaxed": 1.1}, "barrier's_range_across_methods": {"eV": 0.11, "percent_of_their_mean": 10}, "zero-point_change_eV": -0.12, "rates": {"100 °C": {"prefactor_THz": 1200.0, "log10_of_the_rate_per_second": {"r²SCAN": 0.4, "HSE06": 0.2, "DD-PBE0": -0.2, "HISS": -1.1, "HSE06, relaxed": 0.2}, "range_in_decades": 1.5, "H's_rate_over_D's": 4.2}, "250 °C": {"prefactor_THz": 410.0, "log10_of_the_rate_per_second": {"r²SCAN": 4.2, "HSE06": 4.0, "DD-PBE0": 3.7, "HISS": 3.1, "HSE06, relaxed": 4.0}, "range_in_decades": 1.1, "H's_rate_over_D's": 2.8}, "400 °C": {"prefactor_THz": 230.0, "log10_of_the_rate_per_second": {"r²SCAN": 6.2, "HSE06": 6.1, "DD-PBE0": 5.9, "HISS": 5.4, "HSE06, relaxed": 6.1}, "range_in_decades": 0.8, "H's_rate_over_D's": 2.3}}}, {"hop": "the proton moves to another O", "saddles_on_the_way": 1, "H_moves_Å": [2.78], "film's_change": {"furthest_move": "Zn by 0.84 Å", "move_over_0.5_Å": "1 Zn", "bonds_broken": "1 Zn–O", "bonds_made": "1 Zn–O"}, "saddle": {"its_unstable_mode_moves_most": "H", "hydrogen": [{"nearest_O_Å": 1.193, "next_O_Å": 1.28, "between_those_O_Å": 2.47, "nearest_O's_metals": "Ga at 1.83 Å (4 O), Ga at 2.05 Å (5 O), Zn at 2.35 Å (4 O)", "Bader_charge_e": 0.6}], "atoms_within_3.5_Å_of_the_moving_H_xyz": "H 0.00 0.00 0.00; O -0.52 1.07 0.10; O 0.68 -1.09 -0.01; Zn 0.01 -1.12 1.79; Ga -0.07 1.50 -1.63; Zn 2.28 -0.53 -1.04; O -1.01 0.50 2.44; Ga 0.10 1.98 1.83; O 1.47 0.75 -2.20; Zn -2.58 0.72 1.15; O -2.93 -0.81 0.04; Zn -2.36 -0.77 -1.79; O -1.48 0.79 -2.62; Zn 1.19 -3.03 -0.21; O -1.48 -2.29 2.06; O 1.14 3.16 0.80; O -1.38 -2.45 -2.03", "imaginary_wavenumber_cm⁻¹": 881}, "end": {"hydrogen_is": "a hydroxyl", "hydrogen": [{"nearest_O_Å": 0.975, "next_O_Å": 2.03, "between_those_O_Å": 2.97, "nearest_O's_metals": "Ga at 1.85 Å (4 O), Ga at 2.05 Å (5 O)", "Bader_charge_e": 0.59}]}, "end_over_the_start_eV": {"r²SCAN": 0.98, "HSE06": 1.01, "DD-PBE0": 1.04, "HISS": 1.1, "HSE06, relaxed": 1.0}, "barrier_eV": {"r²SCAN": 1.17, "HSE06": 1.19, "DD-PBE0": 1.24, "HISS": 1.33, "HSE06, relaxed": 1.19}, "barrier's_range_across_methods": {"eV": 0.17, "percent_of_their_mean": 14}, "zero-point_change_eV": -0.14, "rates": {"100 °C": {"prefactor_THz": 1200.0, "log10_of_the_rate_per_second": {"r²SCAN": -0.6, "HSE06": -1.0, "DD-PBE0": -1.7, "HISS": -2.9, "HSE06, relaxed": -1.0}, "range_in_decades": 2.3, "H's_rate_over_D's": 4.0}, "250 °C": {"prefactor_THz": 360.0, "log10_of_the_rate_per_second": {"r²SCAN": 3.3, "HSE06": 3.1, "DD-PBE0": 2.6, "HISS": 1.7, "HSE06, relaxed": 3.1}, "range_in_decades": 1.6, "H's_rate_over_D's": 2.8}, "400 °C": {"prefactor_THz": 190.0, "log10_of_the_rate_per_second": {"r²SCAN": 5.6, "HSE06": 5.3, "DD-PBE0": 5.0, "HISS": 4.3, "HSE06, relaxed": 5.4}, "range_in_decades": 1.3, "H's_rate_over_D's": 2.3}}}]}, {"charge": "−1", "start": {"hydrogen_is": "H on metal", "hydrogen": [{"nearest_O_Å": 2.433, "its_metals": "Zn at 1.60 Å (3 O), Zn at 1.82 Å (4 O)", "Bader_charge_e": -0.41}]}, "search": "22 relaxations at neighbouring places, 16 NEBs and 19 saddles", "ionising": "It can give electrons to the conduction band, as it becomes a hydroxyl. In r²SCAN the lowest such way found has its top 1.14 eV over the start. That is only an upper bound, and has no rate, since the band lies well over its true edge at this k-point.", "hops": [{"hop": "H moves among the metals", "saddles_on_the_way": 1, "at_the_highest": "a rearrangement on the way", "H_moves_Å": [1.77], "film's_change": {"furthest_move": "Zn by 1.27 Å", "move_over_0.5_Å": "3 Zn and 2 O", "bonds_broken": "1 Ga–O and 4 Zn–O", "bonds_made": "3 Zn–O"}, "saddle": {"its_unstable_mode_moves_most": "Zn", "hydrogen": [{"nearest_O_Å": 2.335, "its_metals": "Zn at 1.54 Å (3 O), Zn at 1.80 Å (4 O)", "Bader_charge_e": -0.39}], "atoms_within_3.5_Å_of_the_moving_H_xyz": "H 0.00 0.00 0.00; Zn -1.13 -0.81 0.68; Zn -0.34 1.76 -0.04; O 0.96 1.50 -1.51; O -0.11 -0.46 2.63; O -1.59 -1.61 -1.48; Zn 2.26 0.18 -1.47; O 0.93 2.17 1.34; O -2.23 1.65 0.77; O 0.96 -2.66 0.63; Zn 1.43 -1.66 2.27; Zn 1.14 1.09 2.86; O 2.03 -1.67 -2.14; O -2.49 -1.94 1.32; Ga -0.01 1.58 -3.04", "imaginary_wavenumber_cm⁻¹": 79}, "end": {"hydrogen_is": "H on metal", "hydrogen": [{"nearest_O_Å": 2.377, "its_metals": "Zn at 1.67 Å (3 O), Zn at 1.76 Å (4 O)", "Bader_charge_e": -0.44}]}, "end_over_the_start_eV": {"r²SCAN": 0.08, "HSE06": 0.09, "DD-PBE0": 0.11, "HISS": 0.14, "HSE06, relaxed": 0.09}, "barrier_eV": {"r²SCAN": 0.38, "HSE06": 0.41, "DD-PBE0": 0.43, "HISS": 0.47, "HSE06, relaxed": 0.42}, "barrier's_range_across_methods": {"eV": 0.09, "percent_of_their_mean": 21}, "zero-point_change_eV": -0.01, "rates": {"100 °C": {"prefactor_THz": 14.0, "log10_of_the_rate_per_second": {"r²SCAN": 8.0, "HSE06": 7.6, "DD-PBE0": 7.3, "HISS": 6.8, "HSE06, relaxed": 7.5}, "range_in_decades": 1.2, "H's_rate_over_D's": 0.9}, "250 °C": {"prefactor_THz": 15.0, "log10_of_the_rate_per_second": {"r²SCAN": 9.5, "HSE06": 9.2, "DD-PBE0": 9.0, "HISS": 8.6, "HSE06, relaxed": 9.2}, "range_in_decades": 0.9, "H's_rate_over_D's": 0.9}, "400 °C": {"prefactor_THz": 15.0, "log10_of_the_rate_per_second": {"r²SCAN": 10.3, "HSE06": 10.1, "DD-PBE0": 9.9, "HISS": 9.6, "HSE06, relaxed": 10.1}, "range_in_decades": 0.7, "H's_rate_over_D's": 1.0}}}, {"hop": "from H on metal to a hydroxyl", "saddles_on_the_way": 1, "H_moves_Å": [2.29], "film's_change": {"furthest_move": "O by 0.87 Å", "move_over_0.5_Å": "2 O", "bonds_broken": "1 Ga–O and 3 Zn–O"}, "saddle": {"its_unstable_mode_moves_most": "H", "hydrogen": [{"nearest_O_Å": 1.435, "next_O_Å": 2.73, "between_those_O_Å": 2.89, "nearest_O's_metals": "Ga at 1.85 Å (4 O), Zn at 1.89 Å (4 O), Zn at 2.41 Å (5 O)", "its_metals": "Zn at 1.71 Å (2 O), Zn at 1.75 Å (3 O)", "Bader_charge_e": -0.04}], "atoms_within_3.5_Å_of_the_moving_H_xyz": "H 0.00 0.00 0.00; O -1.12 0.81 0.38; Zn 0.71 -1.47 0.52; Zn 1.56 0.65 -0.47; Zn -0.95 0.62 2.25; Ga -0.89 2.43 -0.47; O 0.77 2.35 -1.16; O -2.18 -1.04 -1.52; O -0.55 -2.85 0.90; Ga -0.75 -1.31 -2.68; O 0.42 -2.50 -1.94; O 1.82 -1.42 2.20; O 2.92 1.07 0.83; O 2.59 -0.02 -1.93; Zn -3.05 0.65 -1.07; O 0.01 0.23 -3.40", "imaginary_wavenumber_cm⁻¹": 918}, "end": {"hydrogen_is": "a hydroxyl", "hydrogen": [{"nearest_O_Å": 0.991, "next_O_Å": 2.44, "between_those_O_Å": 2.83, "nearest_O's_metals": "Ga at 1.91 Å (4 O), Zn at 1.94 Å (4 O), Zn at 2.49 Å (5 O)", "Bader_charge_e": 0.51}], "trapped_electrons": {"of_the_highest_filled_level": "Zn with 2 O has 22% (and gains 0.69 e), Zn with 3 O has 17% (and gains 0.36 e)", "closest_of_those_metals": "Zn–Zn at 2.39 Å, against 2.94 in the perfect film"}}, "end_over_the_start_eV": {"r²SCAN": 0.65, "HSE06": 0.68, "DD-PBE0": 0.74, "HISS": 0.84, "HSE06, relaxed": 0.67}, "barrier_eV": {"r²SCAN": 1.11, "HSE06": 1.2, "DD-PBE0": 1.28, "HISS": 1.38, "HSE06, relaxed": 1.2}, "barrier's_range_across_methods": {"eV": 0.27, "percent_of_their_mean": 22}, "zero-point_change_eV": -0.07, "rates": {"100 °C": {"prefactor_THz": 87.0, "log10_of_the_rate_per_second": {"r²SCAN": -1.0, "HSE06": -2.3, "DD-PBE0": -3.3, "HISS": -4.7, "HSE06, relaxed": -2.3}, "range_in_decades": 3.7, "H's_rate_over_D's": 2.5}, "250 °C": {"prefactor_THz": 44.0, "log10_of_the_rate_per_second": {"r²SCAN": 3.0, "HSE06": 2.1, "DD-PBE0": 1.3, "HISS": 0.4, "HSE06, relaxed": 2.1}, "range_in_decades": 2.6, "H's_rate_over_D's": 1.9}, "400 °C": {"prefactor_THz": 33.0, "log10_of_the_rate_per_second": {"r²SCAN": 5.2, "HSE06": 4.5, "DD-PBE0": 3.9, "HISS": 3.2, "HSE06, relaxed": 4.5}, "range_in_decades": 2.0, "H's_rate_over_D's": 1.6}}, "notes": ["At the end, in r²SCAN, the highest filled level lies over the conduction edge or within 0.3 eV of it, so in a larger cell the band may take its electrons."]}]}], "note_on_the_runs": "A run of rough relaxations has up to four, with the time of all and the steps of the longest.", "run_times": ["rough r²SCAN relaxations of a search, in our DFT code, 11 runs (163 atoms): 315 to 695 s each on 4 vCPUs (AMD EPYC, Intel Xeon).", "rough r²SCAN bands, with their saddles and descents, in our DFT code, 32 runs (163 atoms): 109 to 4,004 s each on 8 vCPUs (AMD EPYC, Intel Xeon).", "rough r²SCAN bands, with their saddles and descents, in our DFT code, 12 runs (163 atoms): 199 to 1,975 s each on 4 vCPUs (AMD EPYC, Intel Xeon).", "r²SCAN saddle search and single point, in our DFT code, 6 runs (163 atoms): 232 to 686 s each on 8 vCPUs (AMD EPYC, Intel Xeon).", "single points in HSE06, DD-PBE0, HISS, with the search for lower states, in our DFT code, 10 runs (163 atoms): 38 to 63 s each on one H100.", "HSE06 saddle search and single point, in our DFT code, 5 runs (163 atoms): 25 to 39 s each on one H100.", "r²SCAN relaxation and single point, in our DFT code, 5 runs (163 atoms): 326 to 503 s each on 8 vCPUs (Intel Xeon).", "HSE06 relaxation and single point, in our DFT code, 5 runs (163 atoms): 23 to 33 s each on one H100.", "the whole cell's rough r²SCAN force constants, by finite differences, in our DFT code, 7 runs (163 atoms): 166 to 225 s each on one H100."]}